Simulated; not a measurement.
{"formula": "PtGeO4", "space_group": "C2/m", "property": "phonon spectrum", "method": {"name": "harmonic phonons by finite displacements in r²SCAN+rVV10", "program": "The DFT code for the forces and phonopy 4.13 for the interpolation, with our own scripts for the force constants and sums", "known_error": "In our tests of r²SCAN on insulators without moments, the highest optical frequency at Γ, without any longitudinal shift, was typically 1.3% from the measured one (91 crystals) and the entropy at 298 K 1.2% (62), with nine in ten within about 6 and 4%, but one soft polar mode was 30% too low."}, "notes": ["The force constants are from frozen waves at 14 distinct wavevectors, on a superlattice that is at least 10 Å across.", "The LO–TO splitting is from Born charges and ε∞ found by perturbation theory with r²SCAN.", "The optical frequencies at Γ are without the shift of the longitudinal modes.", "The sums over the modes are given whether or not the crystal survives to each temperature, and leave out anharmonicity and thermal expansion.", "An instability between the calculated wavevectors could be missed, as could a weak one to a uniform strain.", "The Debye temperature is that of a Debye spectrum with the same mean frequency, and can lie far from the usual one, which rests on the sound waves.", "The dispersion's lines are in the reciprocal axes of the conventional cell, and run from Γ up to the wave that doubles the primitive cell. A point with * is interpolated, which is least sure for the lowest branches, and can make a real mode imaginary. At ζ = 0 the longitudinal modes have their shift for that direction.", "Wavevectors q are in the reciprocal axes of the conventional cell.", "The values leave out spin–orbit coupling.", "The remaining notes are on the crystal's structure and ground state.", "In our tests on compounds of Rh, Ir, Pd, Pt or Au with oxygen or a halogen, the gap in r²SCAN+rVV10 was typically 30 to 50% narrower than HSE06's, which may itself be too wide."], "caution": "Some of these results are doubtful; see the notes after them.", "values": {"has_imaginary_modes": false, "highest_frequency_cm-1": 688, "optical_frequencies_at_gamma_cm-1": [172, 201, 340, 387, 434, 459, 472, 527, 571, 587, 595, 604, 608, 620, 635], "highest_longitudinal_frequency_at_gamma_cm-1": 688, "frequencies_at_zone_boundary_cm-1": {"q = (1, 0, 0)": [34, 35, 58, 172, 202, 343, 373, 457, 461, 480, 547, 559, 582, 603, 605, 606, 616, 660], "q = (0, 0, 1/2)": [74, 91, 114, 156, 189, 284, 416, 452, 473, 526, 549, 572, 587, 593, 614, 615, 626, 634], "q = (1, 0, 1/2)": [83, 104, 117, 159, 187, 280, 425, 441, 492, 532, 540, 545, 599, 602, 609, 624, 637, 642], "q = (1/2, 1/2, 0)": [136, 151, 231, 252, 273, 364, 416, 418, 477, 526, 549, 554, 584, 589, 598, 607, 620, 651], "q = (1/2, 1/2, 1/2)": [142, 154, 203, 231, 302, 340, 410, 430, 496, 523, 542, 569, 579, 584, 590, 617, 630, 645]}, "dispersion_cm-1": {"(ζ, 0, 0)": {"ζ = 0": [0, 0, 0, 175, 201, 341, 387, 441, 459, 472, 528, 571, 587, 595, 608, 608, 620, 656], "ζ = 1/4*": [13, 13, 22, 175, 201, 341, 385, 441, 462, 473, 531, 570, 587, 596, 607, 608, 620, 656], "ζ = 1/2": [24, 25, 41, 174, 201, 342, 380, 444, 465, 476, 538, 565, 585, 598, 605, 607, 619, 658], "ζ = 3/4*": [32, 32, 54, 173, 202, 343, 375, 451, 465, 479, 545, 561, 583, 601, 605, 607, 617, 659], "ζ = 1": [34, 35, 58, 172, 202, 343, 373, 457, 461, 480, 547, 559, 582, 603, 605, 606, 616, 660]}, "(0, ζ, 0)": {"ζ = 0": [0, 0, 0, 172, 218, 340, 387, 434, 459, 522, 527, 571, 587, 604, 608, 620, 635, 688], "ζ = 1/4*": [62, 125, 172, 180, 297, 321, 400, 437, 439, 521, 539, 577, 578, 588, 610, 622, 642, 671], "ζ = 1/2": [134, 152, 231, 252, 273, 364, 408, 427, 476, 529, 547, 554, 585, 588, 598, 605, 620, 652], "ζ = 3/4*": [70, 129, 166, 179, 293, 321, 389, 456, 459, 526, 529, 554, 577, 599, 606, 610, 638, 662], "ζ = 1": [34, 35, 58, 172, 202, 343, 373, 457, 461, 480, 547, 559, 582, 603, 605, 606, 616, 660]}, "(0, 0, ζ)": {"ζ = 0": [0, 0, 0, 172, 201, 347, 387, 459, 472, 472, 571, 587, 592, 595, 608, 620, 621, 667], "ζ = 1/8*": [9, 35, 60, 163, 197, 341, 391, 453, 470, 486, 571, 583, 592, 593, 609, 611, 628, 665], "ζ = 1/4*": [28, 69, 116, 141, 184, 324, 400, 455, 464, 510, 561, 573, 590, 592, 612, 612, 629, 656], "ζ = 3/8*": [53, 99, 112, 166, 167, 299, 411, 457, 465, 532, 542, 572, 588, 593, 614, 616, 625, 642], "ζ = 1/2": [74, 91, 114, 156, 189, 284, 416, 452, 473, 526, 549, 572, 587, 593, 614, 615, 626, 634]}}, "density_of_states": {"bin_width_cm-1": 40, "percent_of_modes": [1, 3, 4, 7, 5, 4, 2, 5, 3, 1, 8, 4, 5, 12, 16, 13, 8, 0]}, "mean_frequency_cm-1": 432, "mean_frequency_by_element_cm-1": {"Pt": 212, "Ge": 265, "O": 528}, "debye_temperature_of_the_mean_frequency_K": 828, "widest_gap_cm-1": 9, "branch_groups": [{"branches": 6, "range_cm-1": [0, 364], "kinetic_energy_percent": {"Pt": 44, "Ge": 42, "O": 14}}, {"branches": 12, "range_cm-1": [373, 688], "kinetic_energy_percent": {"O": 93}}], "zero_point_energy_meV_per_atom": 80.3, "vibrational_free_energy_meV_per_atom": {"50 K": 80, "100 K": 79, "200 K": 72, "298 K": 60, "600 K": -11, "1000 K": -159}, "vibrational_entropy_J_per_K_mol_atoms": {"50 K": 1.0, "100 K": 3.4, "200 K": 9.2, "298 K": 15.1, "600 K": 29.3, "1000 K": 41.2}, "isochoric_heat_capacity_J_per_K_mol_atoms": {"50 K": 2.0, "100 K": 5.2, "200 K": 12.3, "298 K": 17.2, "600 K": 22.5, "1000 K": 24.0}, "isochoric_specific_heat_at_298_K_J_per_g_K": 0.311, "mean_on_site_force_constant_N_per_m": {"Pt": 775, "Ge": 377, "O": 277}, "rms_displacement_along_one_axis_at_298_K_Å": {"Pt": 0.066, "Ge": 0.073, "O": 0.078}, "rms_displacement_along_one_axis_at_0_K_Å": {"Pt": 0.026, "Ge": 0.035, "O": 0.049}, "rms_displacement_by_axis_at_298_K_Å": {"Pt": {"a": 0.085, "b": 0.047, "c": 0.046}, "Ge": {"a": 0.094, "b": 0.053, "c": 0.052}, "O": {"a": 0.093, "b": 0.066, "c": 0.065}}}, "structure": {"cell": {"a": 10.161, "b": 2.978, "c": 5.186, "beta": 121.25}, "sites": [["Pt", "2a", 0, 0, 0], ["Ge", "2d", 0, 0.5, 0.5], ["O", "4i", 0.1098, 0, 0.4546], ["O", "4i", 0.3899, 0, 0.0705]], "relaxed_in": "r²SCAN+rVV10", "starting_structure": "a calculated one from the Alexandria database"}, "ground_state": {"method": "r²SCAN+rVV10", "program": "dft", "energy_above_hull_meV_per_atom": 119, "magnetic_order": "none"}, "notes_on_the_results": {"notes": ["The zone's boundary is listed only where a wave doubles the cell. The softest mode there has 59% of its kinetic energy on Pt, 23% on Ge and 18% on O, and moves the atoms mostly along b.", "The displacements are rough, since they rest on long waves that slide layers, chains or molecules past one another."]}, "run_times": {"this_property": ["r²SCAN+rVV10 single point, 17 runs (6 atoms, 384 k-points): 11 to 17 s each on 4 vCPUs (AMD EPYC), summing to 4.2 min.", "r²SCAN+rVV10 single point, 100 runs: from 7 s (12 atoms, 192 k-points) to 24 s (24 atoms, 96 k-points) on 16 vCPUs, summing to 24 min.", "r²SCAN DFPT permittivity and Born charges with their ground state (6 atoms, 225 k-points, further k-points of its own for the field's response): 11 s on 16 vCPUs (AMD EPYC).", "phonopy, phonon spectrum and thermal properties from given force constants (6 atoms): 3 s on 4 vCPUs (AMD EPYC).", "phonopy, phonon density of states from given force constants (6 atoms): 2 s on 4 vCPUs (AMD EPYC).", "phonopy, phonon dispersion from given force constants (6 atoms): 2 s on 4 vCPUs (AMD EPYC).", "Together these used 6.6 vCPU-hours."]}}